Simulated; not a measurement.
{"formula": "BaPbO3", "space_group": "I4/mcm", "property": "band gap", "method": {"name": "HSE06, without phonons or spin–orbit coupling, but for the values that name the coupling", "program": "dft", "known_error": "In our tests on 27 semiconductors to which it gave under 1 eV, HSE06 missed the measured gap by 0.2 eV on average."}, "notes": ["The change that spin–orbit coupling makes to the gap is from HSE06 made self-consistent with it."], "structure": {"cell": {"a": 6.017, "c": 8.707}, "sites": [["Ba", "4b", 0, 0.5, 0.25], ["Pb", "4c", 0, 0, 0], ["O", "4a", 0, 0, 0.25], ["O", "8h", 0.2022, 0.7022, 0]], "relaxed_in": "r²SCAN", "starting_structure": "a calculated one from the Materials Project"}, "values": {"band_gap_eV": 0.34, "gap_type": "direct", "valence_top_at": "Γ", "conduction_bottom_at": "Γ", "least_direct_gap_eV": 0.34, "band_gap_with_spin_orbit_eV": 0.32, "least_direct_gap_with_spin_orbit_eV": 0.32}, "ground_state": {"method": "r²SCAN", "program": "dft", "energy_above_hull_meV_per_atom": 0, "band_gap_eV": 0.12, "band_gap_with_spin_orbit_eV": 0.1, "magnetic_order": "none"}, "notes_on_the_results": {"notes": ["The coupling changes the ground state's gap by at most a third, and on average narrows its direct gaps by under a third of the least one, so the bands are taken not to be inverted by it."]}, "run_times": {"this_property": ["HSE06 single point with band energies, 3 runs (10 atoms, 5×5×5 k-mesh): from 17 s (bands at 3 k-points) to 21 s (bands at 5 k-points) on 16 vCPUs (AMD EPYC), summing to 58 s.", "HSE06+SOC single point (10 atoms, 5×5×5 k-mesh): 2.0 min on 16 vCPUs (AMD EPYC).", "HSE06+SOC single point with band energies, 2 runs (10 atoms, 5×5×5 k-mesh, bands at 3 k-points): 2.6 to 2.7 min each on 16 vCPUs (AMD EPYC).", "Together these used 2.2 vCPU-hours."]}}